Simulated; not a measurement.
{"formula": "NiSnGe", "space_group": "F-43m", "property": "Bader charges", "method": {"name": "r²SCAN, with Bader's analysis of the density", "program": "our DFT code", "known_error": "In our tests on over 100 crystals, our DFT code's and VASP's mean charges of an element differed by 0.01 e in the median, and by about 0.3 e at most, in perchlorates, where our DFT code's match a calculation with all the electrons."}, "notes": ["A Bader charge is not an oxidation state: in a salt it's usually smaller, and in an alloy it also counts how the atoms share the space.", "Our own script averages the atoms' charges, and gives any maximum of the density on a bond between two like atoms of a non-metal or metalloid to those atoms.", "Electrons between the atoms, as in an electride, count as an atom's unless the density has a maximum there.", "The values leave out spin–orbit coupling.", "The remaining notes are on the crystal's structure and ground state.", "r²SCAN puts grey tin, the reference for Sn, about 0.1 eV per atom too far below white tin, the metal (against the real difference in Mehl et al., arXiv:2010.07168). So a metal's formation energy can be about 0.1 eV too high for each Sn atom, as our fit to measured intermetallics also finds, with a wide scatter. That changes its energy above the hull only where elemental Sn is a competing phase."], "structure": {"cell": {"a": 5.967}, "sites": [["Ni", "4a", 0, 0, 0], ["Sn", "4c", 0.25, 0.25, 0.25], ["Ge", "4d", 0.75, 0.75, 0.75]], "relaxed_in": "r²SCAN", "starting_structure": "a calculated one from the Open Quantum Materials Database"}, "values": {"mean_charges_e": {"Ni": -0.42, "Sn": 0.51, "Ge": -0.09}, "mean_basin_volumes_Å3": {"Ni": 14.0, "Sn": 20.2, "Ge": 19.0}}, "ground_state": {"method": "r²SCAN", "program": "our DFT code", "energy_above_hull_meV_per_atom": 90, "magnetic_order": "none"}, "run_times": {"this_property": ["Our DFT code, r²SCAN single point with Bader charges (3 atoms, 16×16×16 k-mesh): 10 s on 4 vCPUs (AMD EPYC)."]}}